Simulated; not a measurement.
{"material": "P-3m1 Sb₂Te(0001) on Fdd2 Y₃Ge₅(010)", "family": "joints between two conductors", "design": {"substrate": "Y3Ge5", "film": "Sb2Te", "fit": 1}, "method": "One abrupt interface between two stoichiometric slabs in vacuum, at 0 K, with the film strained to the substrate. Indices are on the axes of each space group's standard setting. Each crystal was relaxed beforehand in r²SCAN+rVV10 in VASP. The learned potential PET-MAD ranked its faces and endings, and with D3 chose the arrangement, and but for magnetic metals and some other magnets set the film's thinning and inner displacements and each slab's far face, which DFT holds as they are. r²SCAN+rVV10 in our DFT code (PAW, 480 eV, dipole correction) relaxed up to 6 Å on each side of the interface, and the same atoms of each slab alone, for up to three pairs of endings. The values are those of the pair with the highest work of separation less the cost of its two cuts, which is the potential's less what the bare slabs gain in DFT.", "check_against_measurements": {"summary": "The works were compared with published values for 30 pairs. The 6 pairs of solid elements, whose values rest on estimated surface energies, were 0.27 J/m² off (root mean square), but the 24 of a metal on a carbide, nitride or boride, mostly measured as liquid drops and then raised by 28% (the median by which the solid metals' calculated surface energies exceed their liquids' measured surface tensions), were 1.3 J/m² too high on average, and their differences hardly beat predicting none (1.15 against 1.26 J/m²). The work functions of 41 faces, nearly all of elements, were 0.31 eV off, and 0.11 eV too low on average. Works between other compounds, and the distance, are unchecked. About a fifth of the library was added after this comparison: most of its magnets, ordered alloys and semimetals, every crystal of over 24 atoms, and those with Pr, Nd or a noble gas.", "properties": {"work of separation": {"bar": "missed, with an error in a change of 1.18 J/m², against a bar of 0.45 and 1.44 for predicting no change", "least_change_taken_as_resolved": "1.45 J/m²"}, "contact potential": {"bar": "missed, with an error in a change of 0.41 eV, against a bar of 0.30 and 0.82 for predicting no change", "least_change_taken_as_resolved": "0.45 eV"}}}, "warnings": ["Nothing tests how far the two crystals would react in time, or whether this interface could be grown. Other faces, endings or oxygen contents can give very different values."], "caution": "Some of these results are doubtful; see the notes after them.", "substrate": {"formula": "Y3Ge5", "space_group": "Fdd2", "lattice_lengths_A": [5.744, 17.311, 13.691], "face": "(010)", "cells_in_the_ending": 1, "outer_planes_before_relaxing": "YGe, Ge at 1.1 Å, YGe at 1.5 Å, YGe at 2.9 Å", "on_the_relaxed_bare_face": "each element's outermost atom lies at a depth of 0.0 Å for Ge and 0.2 Å for Y", "bare_work_function_eV": 3.59}, "film": {"formula": "Sb2Te", "space_group": "P-3m1", "lattice_lengths_A": [4.316, 4.316, 17.768], "face": "(0001)", "cells_in_the_ending": 1, "outer_planes_before_relaxing": "Sb, Sb at 1.5 Å", "on_the_relaxed_bare_face": "each element's outermost atom lies at a depth of 0.0 Å for Sb and 8.1 Å for Te", "note": "The lattice lengths are the unstrained crystal's, and the bare levels the strained film's.", "bare_work_function_eV": 4.31}, "fit": "5 cells of Sb₂Te(0001) on 2 of Y₃Ge₅(010), with [1-100] along [101], in 78.6 Å² and 93 atoms; the film is strained by +2.2% and −4.6% in the plane and +2.2% along its normal", "values": {"work_of_separation_J_per_m2": 0.82, "shortest_distance_across_A": 2.65, "contact_potential_eV": 0.72}, "standard_errors": {}, "definitions": {"work_of_separation_J_per_m2": "The energy to part the interface into two relaxed slabs, with the film still strained.", "shortest_distance_across_A": "The shortest distance between an atom of the substrate and one of the film.", "contact_potential_eV": "The film's work function less the substrate's, on the bare faces that join."}, "search": ["the learned potential PET-MAD, with D3's dispersion, relaxed 64 placings of 4 pairs of endings, and has a work of separation of 0.94 J/m² for this one", "Y₃Ge₅ ends, before relaxing and in one cell of its face, in YGe, Ge at 1.1 Å, YGe at 1.5 Å, YGe at 2.9 Å", "Sb₂Te ends, before relaxing and in one cell of its face, in Sb, Sb at 1.5 Å"], "other_endings": ["in the same DFT with Sb₂Te ending in Te, Sb at 1.7 Å, which ranks 0.05 J/m² behind: contact potential +0.81 eV and work of separation 0.77 J/m², with a bare work function of 4.40 eV for Sb₂Te and Te–Ge nearest across (its joined cell's furthest atom, of Te, moved 0.70 Å)", "in the same DFT with Y₃Ge₅ ending in Ge, YGe at 0.4 Å, YGe at 1.7 Å, Ge at 2.1 Å, which ranks 0.25 J/m² behind: contact potential +0.40 eV and work of separation 0.57 J/m², with a bare work function of 3.91 eV for Y₃Ge₅ and Sb–Ge nearest across (its joined cell's furthest atom, of Ge, moved 0.40 Å)"], "bonding": "shortest distance across 2.65 Å (Sb–Ge, the film's atom first); contacts within 1.17 times their covalent radii and 0.7 Å of both atoms' shortest: Sb–Ge 2.5 per nm² at 2.65–3.03 Å, Sb–Y 8.9 per nm² at 3.06–3.79 Å", "structure": {"cell_A": [[-2.872, 6.845, 0.0], [-8.617, -6.845, 0.0], [0.0, 0.0, 43.2]], "symbols": "Ge Y Ge Ge Y Ge Y Ge Ge Y Ge Ge Y Ge Y Ge Ge Y Ge Ge Y Ge Y Ge Ge Y Ge Ge Y Ge Y Ge Ge Y Ge Ge Y Ge Y Ge Ge Y Ge Ge Y Ge Y Ge Te Sb Te Sb Te Sb Sb Sb Sb Te Sb Te Sb Te Sb Sb Sb Sb Te Sb Te Sb Te Sb Sb Sb Sb Te Sb Te Sb Te Sb Sb Sb Sb Te Sb Te Sb Te Sb Sb Sb Sb", "substrate_atoms": 48, "positions_from_the_learned_potential_A": [[-8.42, -1.1, 7.05], [-5.72, 0.1, 7.35], [-2.96, 1.3, 7.18], [-10.12, -2.26, 8.46], [-4.26, 3.54, 8.64], [-1.2, 2.19, 8.9], [-8.59, 0.01, 10.11], [-2.83, 6.04, 10.12], [-4.68, 2.11, 11.16], [-1.52, 3.51, 11.53], [-7.19, -2.26, 11.58], [-2.88, 1.18, 12.89], [-0.08, 0.1, 12.97], [-8.96, -1.3, 13.28], [-4.34, 3.4, 14.35], [-1.45, 2.66, 14.44], [-2.46, 5.45, 15.46], [-2.81, 0.11, 15.83], [-8.6, -5.7, 15.88], [-7.19, -2.3, 17.23], [-10.03, -3.43, 17.35], [-4.1, 2.14, 17.69], [-2.96, 6.75, 18.56], [-8.8, -0.95, 18.51], [-2.68, -1.1, 7.05], [-8.59, -6.75, 7.35], [-8.7, 1.3, 7.18], [-4.37, -2.26, 8.46], [-7.13, -3.3, 8.64], [-6.94, 2.19, 8.9], [-2.85, 0.01, 10.11], [-5.7, -0.8, 10.12], [-7.55, -4.74, 11.16], [-4.39, -3.33, 11.53], [-4.31, 4.59, 11.58], [-8.62, 1.18, 12.89], [-5.82, 0.1, 12.97], [-3.22, -1.3, 13.28], [-7.21, -3.43, 14.38], [-7.19, 2.64, 14.42], [-5.39, -1.34, 15.47], [-8.52, 0.13, 15.8], [-5.72, 1.16, 15.9], [-4.33, 4.55, 17.12], [-4.26, -3.35, 17.33], [-6.93, -4.74, 17.6], [-5.74, -0.13, 18.59], [-2.88, -0.93, 18.65], [-2.7, 2.45, 36.15], [-9.75, -2.54, 34.45], [-3.54, 4.8, 32.47], [-2.49, 2.57, 30.52], [-9.55, -2.43, 28.8], [-3.5, 4.83, 26.16], [-2.5, 2.58, 24.61], [-9.53, -2.46, 22.5], [-3.29, 4.85, 20.92], [-7.3, -3.02, 36.15], [-5.73, -1.17, 34.45], [-8.14, -0.67, 32.47], [-7.09, -2.9, 30.52], [-5.53, -1.06, 28.8], [-8.1, -0.65, 26.16], [-7.08, -2.9, 24.62], [-5.28, -1.12, 22.33], [-7.93, -0.52, 20.99], [-10.74, -0.28, 36.15], [-9.18, 1.57, 34.45], [-8.71, -4.78, 32.47], [-10.54, -0.17, 30.52], [-8.98, 1.68, 28.8], [-8.67, -4.75, 26.16], [-10.54, -0.16, 24.6], [-8.98, 1.85, 22.28], [-8.58, -4.59, 20.74], [-3.28, -1.65, 36.15], [-1.71, 0.2, 34.45], [-4.12, 0.69, 32.47], [-3.07, -1.54, 30.52], [-1.51, 0.31, 28.8], [-4.08, 0.72, 26.16], [-3.09, -1.52, 24.6], [-1.36, 0.33, 22.43], [-3.82, 0.9, 20.88], [-6.72, 1.08, 36.15], [-5.15, 2.94, 34.45], [-4.69, -3.41, 32.47], [-6.51, 1.2, 30.52], [-4.96, 3.05, 28.8], [-4.65, -3.39, 26.16], [-6.54, 1.2, 24.59], [-5.01, 3.08, 22.37], [-4.42, -3.33, 20.56]], "relaxed_positions_A": [[-8.42, -1.1, 7.05], [-5.72, 0.1, 7.35], [-2.96, 1.3, 7.18], [-10.12, -2.26, 8.46], [-4.26, 3.54, 8.64], [-1.2, 2.19, 8.9], [-8.59, 0.01, 10.11], [-2.83, 6.04, 10.12], [-4.68, 2.11, 11.16], [-1.52, 3.51, 11.53], [-7.19, -2.26, 11.58], [-2.88, 1.18, 12.89], [-0.08, 0.1, 12.97], [-8.96, -1.3, 13.28], [-4.35, 3.39, 14.36], [-1.48, 2.66, 14.46], [-2.48, 5.44, 15.45], [-2.8, 0.08, 15.86], [-8.61, -5.73, 15.86], [-7.14, -2.35, 17.28], [-9.98, -3.46, 17.37], [-4.12, 2.09, 17.64], [-2.9, 6.73, 18.51], [-8.75, -1.0, 18.53], [-2.68, -1.1, 7.05], [-8.59, -6.75, 7.35], [-8.7, 1.3, 7.18], [-4.37, -2.26, 8.46], [-7.13, -3.3, 8.64], [-6.94, 2.19, 8.9], [-2.85, 0.01, 10.11], [-5.7, -0.8, 10.12], [-7.55, -4.74, 11.16], [-4.39, -3.33, 11.53], [-4.31, 4.59, 11.58], [-8.62, 1.18, 12.89], [-5.82, 0.1, 12.97], [-3.22, -1.3, 13.28], [-7.2, -3.44, 14.38], [-7.2, 2.62, 14.44], [-5.38, -1.38, 15.47], [-8.51, 0.09, 15.83], [-5.73, 1.11, 15.89], [-4.28, 4.5, 17.19], [-4.22, -3.37, 17.32], [-6.93, -4.78, 17.59], [-5.72, -0.16, 18.6], [-2.84, -0.97, 18.7], [-2.79, 2.52, 36.24], [-9.83, -2.47, 34.54], [-3.63, 4.87, 32.55], [-2.58, 2.64, 30.6], [-9.64, -2.36, 28.89], [-3.59, 4.89, 26.24], [-2.58, 2.64, 24.7], [-9.62, -2.35, 22.57], [-3.39, 4.94, 20.95], [-7.38, -2.96, 36.24], [-5.81, -1.1, 34.54], [-8.22, -0.61, 32.55], [-7.17, -2.84, 30.6], [-5.62, -1.0, 28.89], [-8.18, -0.58, 26.24], [-7.17, -2.85, 24.7], [-5.32, -1.13, 22.25], [-8.02, -0.47, 21.02], [-10.83, -0.22, 36.24], [-9.26, 1.64, 34.54], [-8.8, -4.72, 32.55], [-10.62, -0.1, 30.6], [-9.06, 1.74, 28.89], [-8.76, -4.69, 26.24], [-10.61, -0.09, 24.7], [-9.1, 1.97, 22.17], [-8.75, -4.5, 20.77], [-3.36, -1.59, 36.24], [-1.79, 0.27, 34.54], [-4.2, 0.76, 32.55], [-3.15, -1.47, 30.6], [-1.6, 0.37, 28.89], [-4.16, 0.79, 26.24], [-3.17, -1.47, 24.67], [-1.4, 0.39, 22.51], [-3.78, 0.9, 20.89], [-6.81, 1.15, 36.24], [-5.24, 3.01, 34.54], [-4.78, -3.35, 32.55], [-6.6, 1.27, 30.6], [-5.04, 3.11, 28.89], [-4.73, -3.32, 26.24], [-6.61, 1.26, 24.7], [-5.05, 3.08, 22.36], [-4.39, -3.29, 20.5]], "largest_force_eV_per_A": 0.04}, "notes_on_the_results": {"warnings": ["Sb₂Te has few states at its Fermi level, which its faces, strain or doping can therefore move, and it's calculated without spin–orbit coupling."]}, "run_times": ["structure search with the learned potential PET-MAD and D3 (93 atoms): 143 s on 16 vCPUs (Intel Xeon).", "r²SCAN+rVV10 relaxation of a slab in our DFT code, 7 runs (45 to 93 atoms): 31 to 354 s each on 16 vCPUs (AMD EPYC, Intel Xeon).", "r²SCAN+rVV10 single point of a slab in our DFT code, 3 runs (93 atoms): 420 to 900 s each on 60 vCPUs (Intel Xeon).", "r²SCAN+rVV10 single point of a slab in our DFT code, 4 runs (45 to 48 atoms): 124 to 234 s each on 16 vCPUs (Intel Xeon)."]}